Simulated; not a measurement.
{"formula": "ScOs2", "space_group": "P6_3/mmc", "property": "orbital make-up of the electronic states", "method": {"name": "r²SCAN, with Löwdin's projections of the states", "program": "our DFT code", "known_error": "In our tests on 61 crystals, our DFT code and VASP agreed within 0.05 eV on a centre and 1 point on a share nine times in ten, but another choice of orbitals often changes a share by 10 to 60% of itself, and typically moves a centre by 0.1 eV, or by 0.3 for an early metal's d and 0.7 for a metal's p."}, "notes": ["Our DFT code projects the states on free atoms' orbitals, made orthogonal by Löwdin's method, and our own script averages over energy, so counts and shares are approximate.", "A shell's centre is the mean energy of the middle 80% of its filled states, over all its element's atoms, and its marks are the means around their 10% and 90% points. Its count includes its share of the bonds, so a formally empty shell has one too.", "Energies are from the Fermi level, and states are counted down to −12 eV, or −17 for Sc 3d. A shell may have gaps between its marks, so its centre is a mean and needn't be a level. Weight in a distant band can pull a mark far out, and the centre too.", "Densities of states are of both spins, and are converged to about 5%, except beside narrow peaks and in dips. Those at the Fermi level are averaged over about 0.1 eV, so beside a steep edge they take in its tail.", "The rest of the states lies in shells that aren't named, such as most elements' outer s, or in no orbital, as between the atoms. Most metals' empty p shells aren't projected on, so their neighbours' counts and shares take in part of that weight.", "The d shell of Sc is wide enough to take in part of the neighbours' states, so its weight in the filled states and at the Fermi level can be too high.", "These states are calculated without spin–orbit coupling, which would split Os 5d."], "caution": "The crystal's structure or ground state is in some doubt; see the notes after the results.", "structure": {"cell": {"a": 5.185, "c": 8.512}, "sites": [["Sc", "4f", "1/3", "2/3", 0.0671], ["Os", "2a", 0, 0, 0], ["Os", "6h", 0.8265, 0.653, 0.25]], "relaxed_in": "r²SCAN", "starting_structure": "a calculated one from the Materials Project"}, "values": {"filled_shells": {"Sc 3d": {"electrons_per_atom": 1.8, "centre_eV": -2.39, "lower_mark_eV": -5.2, "upper_mark_eV": -0.4}, "Os 5d": {"electrons_per_atom": 6.9, "centre_eV": -3.37, "lower_mark_eV": -5.7, "upper_mark_eV": -0.8}}, "states_at_the_fermi_level_per_eV_per_atom": 0.88, "mean_states_per_eV_per_atom_in_ranges_from_the_fermi_level": {"−1.5 to 0 eV": 0.75, "−0.3 to 0 eV": 0.88, "0 to 0.3 eV": 0.84, "0 to 1.5 eV": 0.83}, "shares_at_the_fermi_level_percent": {"Os 5d": 73, "Sc 3d": 18, "the rest": 9}, "states_at_the_fermi_level_per_eV_per_atom_of_its_element": {"Sc 3d": 0.48, "Os 5d": 0.96}}, "ground_state": {"method": "r²SCAN", "program": "our DFT code", "energy_above_hull_meV_per_atom": 0, "magnetic_order": "none"}, "notes_on_the_results": {"notes": ["Within 1.5 eV of the Fermi level the density of states, per eV and atom and averaged over about 0.1 eV, is highest (1.32) at the upper end of that range. Within 1.5 eV of the Fermi level it is lowest (0.42) at +0.90 eV.", "The remaining notes are on the crystal's structure and ground state.", "Learned potentials relaxed some other structures of this formula and put them higher, and DFT didn't calculate them, so one may still be lower."]}, "run_times": {"this_property": ["Our DFT code, r²SCAN single point with density of states (12 atoms, 256 k-points, 1,800-point k-mesh for the density of states): 17 s on 16 vCPUs (AMD EPYC)."]}}